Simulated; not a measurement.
{"title": "The residual resistivity of Ta2N (anti-CdI2 type) with Si on sites of Ta, 6.1 for each 100 of all its sites, which is 9% of its Ta sites", "composition, at.%": {"Ta": 60.6, "N": 33.3, "Si": 6.1}, "the perfect crystal": "Ta2N (anti-CdI2 type), P-3m1 (164)", "series": ["The residual resistivity of Ta2N (anti-CdI2 type) with Si on sites of Ta", "The residual resistivity of Ta2N (anti-CdI2 type) with defects, about 6 for each 100 of all the crystal's sites", "The residual resistivity of nitrides with Si on sites of the other element, about 6 for each 100 of all the crystal's sites"], "method": "The Kubo–Greenwood formula, summed by our own script on the levels and velocities of plane-wave PAW DFT in VASP 6.6.1, in r²SCAN, PBEsol and LDA, all on structures that PBEsol relaxed at 520 eV on 2×2×2 k-points. Each method has one self-consistent run on each cell, on 8 other inequivalent k-points, at 400 eV, with a Gaussian smearing of 0.1 eV and the PBE PAW datasets N, Si and Ta. The runs have no spin, and no moments were tried. A periodic cell conducts perfectly by itself, so each one's conductivity, as a mean over directions, was summed with an added scattering rate η of 0.1 to 0.5 eV (a Lorentzian's half width), and fitted to 1/(ρ + aη) + cη. The result is the cells' mean ρ, and the extrapolation is our own. The atoms are at rest, so it leaves out phonons, as well as grain boundaries, surfaces, spin–orbit coupling and localisation beyond the cell.", "structures found by": "Three supercells of different shapes each had 132 Ta and 66 N sites. In each, 12 random Ta atoms were replaced by Si. Each cell was shaken and relaxed on the learned potential PET-MAD, and PBEsol then relaxed its atoms and its cell. The disorder is frozen in, and wasn't annealed. We didn't calculate whether the crystal would hold so much, or would hold it in this form, so a real film may instead have other defects, clusters or a second phase.", "our tests": "We compared about 680 of our results with about 3 defects for each 100 sites, in PBEsol, with the dilute limit by another method and program, which they needn't match exactly. In hosts with ample carriers, about 530 defects with no spin gave a median of 0.99 times that limit, with four fifths between 0.78 and 1.22 times, and all between 0.3 and 2.5. Another 70 weak scatterers, whose limit is under 5 µΩ·cm, gave 0.8 to 2.3 times, and 34 that were run with spin 0.2 to 1.9. In semimetals and other hosts with few carriers, 46 gave 0.1 to 3.3 times. That leaves out the cases that we call unresolved and ten whose guests lay in another place, and no larger amount was compared. The functionals share these errors, so their spread is no bound on them.", "lab check": "This method narrowly passed its lab check on crystals. r²SCAN (or PBEsol, for three with moments) was off by a factor of 1.32 on average, where our limit for passing is 1.35, against the measured residual resistivities of 21 crystals with 2 to 26% of vacancies or solutes. It gave 0.6 to 1.3 times the measured value, but 3.5 times for one nitride whose perfect crystal is unstable. It put in the right order all ten pairs that differ only in amount, and whose measured values differ by over 20%. None had interstitials or exchanged atoms, and none was of NiAl, TiN, Ru, Mo, Rh or Ir.", "doubts": ["Some of these results are doubtful; see the notes after them."], "results": {"r²SCAN": {"the residual resistivity, in µΩ·cm": 64.5, "the same from each cell alone, µΩ·cm": [60.1, 70.1, 63.5], "the same from η of 0.2 to 0.6 eV, µΩ·cm": 66.7, "the same for the perfect crystal, which should give zero, µΩ·cm": 1.1, "states at the Fermi level, per eV and atom": 0.39, "the perfect crystal's states there": 0.37}, "PBEsol": {"the residual resistivity, in µΩ·cm": 64.8, "the same from each cell alone, µΩ·cm": [60.4, 71.1, 62.9], "the same from η of 0.2 to 0.6 eV, µΩ·cm": 66.7, "the same for the perfect crystal, which should give zero, µΩ·cm": 1.0, "states at the Fermi level, per eV and atom": 0.41, "the perfect crystal's states there": 0.37}, "LDA": {"the residual resistivity, in µΩ·cm": 64.9, "the same from each cell alone, µΩ·cm": [60.3, 71.4, 63.1], "the same from η of 0.2 to 0.6 eV, µΩ·cm": 66.8, "the same for the perfect crystal, which should give zero, µΩ·cm": 1.0, "states at the Fermi level, per eV and atom": 0.41, "the perfect crystal's states there": 0.38}}, "the methods' range, as % of their mean": 1, "the resistivity over the number of defects for each 100 of all the sites, µΩ·cm": {"r²SCAN": 11, "PBEsol": 11, "LDA": 11}, "each element's rough share of the states at the Fermi level within the atoms' spheres, in r²SCAN, %": {"Ta": 91, "N": 7, "Si": 2}, "the relaxed cells, in PBEsol": {"density, g/cm³": 14.7, "the perfect crystal's density, g/cm³": 15.8, "swelling over the perfect crystal with as many sites, % by volume (unsure by 0.5 points or more)": -0.6, "the largest principal strain of any cell against the perfect crystal, at equal volumes, % (unsure by up to 2 points)": 3.5, "rms move of the atoms from their sites, Å": 0.2, "shortest and typical distance from an atom of the first element to the nearest of the second, Å": {"Si–Si": [2.36, 3.52], "Si–N": [1.75, 2.51], "Si–Ta": [2.51, 2.58], "N–N": [2.59, 2.98], "N–Ta": [2.03, 2.13], "Ta–Ta": [2.81, 2.93]}}, "the first cell": {"vectors, Å": [[6.06, -5.273, 9.882], [9.072, 10.504, -0.011], [-7.57, 7.876, 9.861]], "atoms, Å": [["N", 6.04, -5.23, 9.92], ["N", -1.56, 2.62, 5.03], ["N", -1.55, 2.62, 9.85], ["N", -1.52, 2.62, 14.72], ["N", -3.04, 5.27, 9.91], ["N", -3.06, 5.23, 14.78], ["N", -4.55, 7.84, 9.91], ["N", 4.63, -2.63, 9.76], ["N", 2.99, -0.01, 4.93], ["N", 3.06, -0.03, 9.84], ["N", 3.04, -0.04, 14.82], ["N", 1.5, 2.64, 4.97], ["N", 1.77, 2.73, 9.71], ["N", 1.55, 2.59, 14.77], ["N", 0.01, 5.28, 5.0], ["N", -0.01, 5.23, 9.89], ["N", 0.01, 5.23, 14.78], ["N", -1.52, 7.88, 9.89], ["N", -1.53, 7.88, 14.79], ["N", -3.05, 10.48, 9.83], ["N", 7.58, -2.67, 9.74], ["N", 6.06, -0.05, 9.7], ["N", 4.52, 2.65, 4.92], ["N", 4.57, 2.59, 9.88], ["N", 4.63, 2.64, 14.82], ["N", 3.2, 5.26, 4.72], ["N", 3.02, 5.23, 10.0], ["N", 3.09, 5.23, 14.81], ["N", 1.49, 7.96, 4.91], ["N", 1.5, 7.85, 9.91], ["N", 1.53, 7.9, 14.78], ["N", -0.03, 10.51, 9.89], ["N", -1.57, 13.16, 9.9], ["N", 9.1, -0.05, 9.74], ["N", 7.54, 2.66, 4.92], ["N", 7.63, 2.59, 9.82], ["N", 5.98, 5.27, 4.92], ["N", 5.97, 5.26, 9.81], ["N", 6.1, 5.21, 14.65], ["N", 4.54, 7.9, 4.9], ["N", 4.52, 7.85, 9.94], ["N", 4.59, 7.88, 14.73], ["N", 2.94, 10.44, 4.93], ["N", 2.98, 10.52, 9.88], ["N", 3.02, 10.53, 14.75], ["N", 1.48, 13.16, 9.87], ["N", -0.1, 15.87, 9.97], ["N", 10.49, 2.49, 9.97], ["N", 8.99, 5.3, 4.79], ["N", 9.65, 4.93, 10.3], ["N", 7.54, 7.88, 4.9], ["N", 7.59, 7.85, 9.87], ["N", 7.55, 7.83, 14.69], ["N", 6.0, 10.47, 5.01], ["N", 6.04, 10.46, 9.83], ["N", 6.05, 10.49, 14.72], ["N", 4.5, 13.1, 4.96], ["N", 4.49, 13.16, 9.84], ["N", 4.52, 13.15, 14.71], ["N", 3.0, 15.81, 9.89], ["N", 12.23, 5.78, 10.24], ["N", 10.54, 7.87, 4.86], ["N", 10.6, 7.85, 9.82], ["N", 9.05, 10.5, 4.97], ["N", 9.08, 10.44, 9.84], ["N", 9.06, 10.45, 14.74], ["Si", 2.74, 3.31, 8.2], ["Si", 1.34, 4.42, 1.84], ["Si", 3.31, 6.74, 6.97], ["Si", 5.04, 5.85, 8.29], ["Si", 1.57, 9.55, 6.7], ["Si", 4.25, 5.98, 3.29], ["Si", 5.96, 7.22, 16.65], ["Si", 4.48, 11.61, 17.89], ["Si", 10.49, 4.13, 11.62], ["Si", 9.24, 6.8, 6.82], ["Si", 12.08, 6.86, 11.65], ["Si", -4.59, 6.19, 8.0], ["Ta", 0.05, 1.84, 1.22], ["Ta", 1.47, 0.88, 3.67], ["Ta", -1.48, 4.4, 6.25], ["Ta", -0.04, 3.49, 8.61], ["Ta", -1.5, 4.35, 11.15], ["Ta", 0.04, 3.48, 13.53], ["Ta", -1.53, 4.36, 16.01], ["Ta", 0.03, 3.37, 18.43], ["Ta", -3.06, 7.01, 11.13], ["Ta", -1.51, 6.12, 13.53], ["Ta", 4.53, -0.88, 6.18], ["Ta", 6.12, -1.78, 8.5], ["Ta", -4.61, 9.68, 11.07], ["Ta", 4.52, 0.87, 3.66], ["Ta", 4.62, -0.95, 11.06], ["Ta", -0.05, 3.5, 3.78], ["Ta", 3.03, 1.73, 6.17], ["Ta", 4.53, 0.89, 8.57], ["Ta", 3.09, 1.71, 11.12], ["Ta", 4.58, 0.85, 13.56], ["Ta", 3.09, 1.76, 16.02], ["Ta", -1.56, 6.11, 8.63], ["Ta", 1.64, 4.48, 6.2], ["Ta", 1.5, 4.32, 11.17], ["Ta", 3.09, 3.49, 13.54], ["Ta", 1.56, 4.36, 16.03], ["Ta", -3.07, 8.69, 8.59], ["Ta", 0.11, 7.09, 6.18], ["Ta", 1.56, 6.06, 8.73], ["Ta", -0.01, 6.98, 11.16], ["Ta", 1.55, 6.12, 13.55], ["Ta", 0.02, 7.0, 16.01], ["Ta", 1.53, 6.09, 18.41], ["Ta", -1.55, 9.63, 11.15], ["Ta", -0.02, 8.76, 13.53], ["Ta", 6.05, 1.77, 6.18], ["Ta", 7.61, 0.85, 8.54], ["Ta", 4.47, 4.37, 1.21], ["Ta", 6.02, 3.55, 3.66], ["Ta", 2.98, 3.44, 3.63], ["Ta", 6.11, 1.61, 11.1], ["Ta", 1.53, 6.14, 3.75], ["Ta", 4.53, 4.41, 6.21], ["Ta", 6.08, 3.42, 8.63], ["Ta", 4.52, 4.34, 11.11], ["Ta", 6.07, 3.46, 13.42], ["Ta", 4.74, 4.46, 16.0], ["Ta", -0.01, 8.74, 8.6], ["Ta", 3.04, 7.0, 11.17], ["Ta", 4.56, 6.14, 13.5], ["Ta", 3.09, 7.02, 16.01], ["Ta", -1.54, 11.38, 8.6], ["Ta", 3.02, 8.74, 8.66], ["Ta", 1.48, 9.62, 11.14], ["Ta", 3.01, 8.78, 13.52], ["Ta", 1.5, 9.66, 16.03], ["Ta", 3.08, 8.79, 18.41], ["Ta", -0.06, 12.29, 11.14], ["Ta", 1.48, 11.38, 13.48], ["Ta", 5.97, 7.08, 1.3], ["Ta", 7.46, 6.15, 3.68], ["Ta", 8.99, 1.58, 11.12], ["Ta", 7.57, 4.44, 6.18], ["Ta", 9.23, 3.53, 8.65], ["Ta", 7.64, 4.36, 11.02], ["Ta", 3.01, 8.69, 3.74], ["Ta", 6.0, 7.04, 6.09], ["Ta", 7.62, 6.1, 8.65], ["Ta", 6.07, 6.97, 11.12], ["Ta", 7.57, 6.07, 13.49], ["Ta", 1.47, 11.43, 8.61], ["Ta", 4.4, 9.56, 6.25], ["Ta", 6.0, 8.69, 8.63], ["Ta", 4.53, 9.66, 11.13], ["Ta", 6.07, 8.72, 13.48], ["Ta", 4.54, 9.63, 16.02], ["Ta", -0.05, 14.16, 8.73], ["Ta", 2.88, 12.19, 6.16], ["Ta", 4.5, 11.39, 8.6], ["Ta", 2.99, 12.27, 11.12], ["Ta", 4.53, 11.39, 13.48], ["Ta", 2.93, 12.33, 15.9], ["Ta", 1.48, 14.89, 11.15], ["Ta", 2.96, 14.04, 13.48], ["Ta", 7.47, 9.72, 1.25], ["Ta", 9.03, 8.76, 3.67], ["Ta", 6.02, 8.77, 3.65], ["Ta", 10.75, 5.99, 8.79], ["Ta", 9.14, 6.9, 11.07], ["Ta", 4.51, 11.36, 3.72], ["Ta", 7.53, 9.56, 6.2], ["Ta", 9.08, 8.71, 8.57], ["Ta", 7.58, 9.6, 11.1], ["Ta", 9.11, 8.71, 13.47], ["Ta", 7.52, 9.55, 16.03], ["Ta", 2.98, 14.1, 8.6], ["Ta", 6.0, 12.22, 6.23], ["Ta", 7.55, 11.36, 8.59], ["Ta", 6.03, 12.24, 11.09], ["Ta", 7.59, 11.37, 13.45], ["Ta", 6.06, 12.25, 15.96], ["Ta", 7.51, 11.36, 18.52], ["Ta", 4.5, 14.85, 6.15], ["Ta", -3.07, 3.55, 8.62], ["Ta", 4.51, 14.91, 11.09], ["Ta", 6.03, 14.01, 13.47], ["Ta", 12.02, 7.0, 6.15], ["Ta", 13.59, 6.09, 8.6], ["Ta", -6.08, 7.03, 11.15], ["Ta", -4.55, 6.15, 13.51], ["Ta", 7.54, 11.38, 3.73], ["Ta", 1.49, -0.93, 6.18], ["Ta", 3.06, -1.8, 8.59], ["Ta", 10.65, 9.56, 11.07], ["Ta", 3.03, -1.78, 13.55], ["Ta", 0.02, 1.76, 6.24], ["Ta", 1.5, 0.83, 8.61], ["Ta", 0.01, 1.72, 11.06], ["Ta", 1.54, 0.84, 13.5], ["Ta", -0.03, 1.72, 15.97]]}, "notes_on_the_results": {"doubts": ["In the relaxation up to 10 of a cell's atoms on sites moved by over 0.6 Å, so many of its defects may have changed their form, and the name says only how they began.", "A cell changed its shape by 4%, which a film's surroundings might not allow."]}, "run_times": ["relaxations with the learned potential PET-MAD, and not DFT, 4 runs (198 atoms): 31 to 39 s each on 4 vCPUs (Intel Xeon).", "PBEsol relaxation, in VASP, 8 runs (198 atoms): 1,110 to 5,480 s each on 32 vCPUs (AMD EPYC, Intel Xeon).", "r²SCAN single point with optical matrix elements, in VASP, 6 runs (198 atoms): 1,182 to 2,343 s each on 32 vCPUs (AMD EPYC, Intel Xeon).", "PBEsol single point with optical matrix elements, in VASP, 6 runs (198 atoms): 949 to 1,324 s each on 32 vCPUs (AMD EPYC, Intel Xeon).", "LDA single point with optical matrix elements, in VASP, 6 runs (198 atoms): 1,019 to 1,840 s each on 32 vCPUs (AMD EPYC, Intel Xeon)."]}